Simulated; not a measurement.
{"formula": "P3N3Cl3F3", "space_group": "Cmc2_1", "property": "band gap", "method": {"name": "HSE06, without phonons or spin–orbit coupling, but for the values that name the coupling", "program": "dft", "known_error": "In our tests on crystals of molecules or rare-gas atoms, HSE06's gap was 2 to 4.6 eV narrower than our G₀W₀'s and 3.8 narrower than one measured band gap, though 0.3 above one edge of absorption."}, "notes": ["Coordinates of k are in the reciprocal axes of the conventional cell."], "values": {"band_gap_eV": 6.94, "gap_type": "indirect", "valence_top_at": "zone-boundary point k = (1, 0, 0)", "conduction_bottom_at": "Γ", "least_direct_gap_eV": 7.04, "least_direct_gap_at": "Γ", "band_gap_with_spin_orbit_eV": 6.94}, "structure": {"cell": {"a": 12.408, "b": 9.254, "c": 7.467}, "sites": [["P", "4a", 0, 0.1639, 0], ["P", "8b", 0.1109, 0.3087, 0.2621], ["N", "4a", 0, 0.3639, 0.3408], ["N", "8b", 0.1089, 0.1999, 0.0991], ["Cl", "4a", 0, 0.2442, 0.7529], ["Cl", "8b", 0.2079, 0.4738, 0.2092], ["F", "4a", 0, 0.0005, 0.9563], ["F", "8b", 0.1742, 0.2357, 0.4153]], "relaxed_in": "r²SCAN+rVV10", "starting_structure": "a measured one from the Crystallography Open Database"}, "ground_state": {"method": "r²SCAN+rVV10", "program": "dft", "energy_above_hull_meV_per_atom": 24, "band_gap_eV": 5.89, "magnetic_order": "none"}, "notes_on_the_results": {"notes": ["Spin–orbit coupling doesn't change the gap in r²SCAN on this structure, and so is taken not to change HSE06's.", "The remaining notes are on the crystal's structure and ground state.", "Its volume ends 9% smaller than in the measured structure from which it began. The calculation leaves out thermal and zero-point expansion."]}, "run_times": {"this_property": ["HSE06 single point with band energies (24 atoms, 3×3×3 k-mesh, bands at 8 k-points): 40 s on 16 vCPUs (AMD EPYC).", "r²SCAN single point (24 atoms, 3×3×3 k-mesh): 14 s on 4 vCPUs (AMD EPYC).", "r²SCAN single point (24 atoms, 105 k-points): 13 s on 16 vCPUs (AMD EPYC).", "r²SCAN single point with band energies (24 atoms, 3×3×3 k-mesh, bands at 57 k-points): 17 s on 16 vCPUs (AMD EPYC).", "r²SCAN single point with band energies (24 atoms, 3×3×3 k-mesh, bands at 8 k-points): 18 s on 4 vCPUs (AMD EPYC).", "r²SCAN+SOC single point with band energies (24 atoms, 3×3×3 k-mesh, with a search for the band edges over many further k-points): 89 s on 16 vCPUs (AMD EPYC).", "Together these used 45 vCPU-minutes.", "Of these, the runs added for a study of the band edges with spin–orbit coupling (methods run: r²SCAN, r²SCAN+SOC) used 34 vCPU-minutes.", "A calculation may also rest on runs that weren't added for it."]}}